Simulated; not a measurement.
{"film": "amorphous InGaZnO₄", "defect": "one Cl in place of an O", "series": "Cl atoms in place of O in amorphous InGaZnO₄, from site to site", "method": "Plane-wave PAW DFT in our DFT code, at the one k-point (¼, ¼, ¼) and at the film's own fixed lattice. r²SCAN found the structures, with the middle of a smooth cutoff at 330 eV in the searches and then at 540 eV. HSE06, DD-PBE0 and HISS are single points at those structures, at 510 eV. DD-PBE0 has 1/ε∞ = 0.276 of exact exchange, by the film's calculated ε∞, and HISS is a double range-separated hybrid. An even number of electrons was relaxed without spin, and then tested for a lower magnetic state in r²SCAN, but not in the hybrids. \"HSE06, relaxed\" is no single point, but has each structure converged again in HSE06. At each charge DFT relaxed starting structures about the site. Where a first round of those gave a form of the wanted sort, with an even number of electrons, a learned potential proposed more. The lowest form of that sort was taken, which needn't be the lowest in the cell. Where hops were searched, it then settled, step by step, into any lower minimum that it reaches with its charge kept, either over less than 0.2 eV or, if that minimum is no hop away, by a way no higher than its lowest hop. The film wasn't annealed about it. At +1 it's the ion Cl⁻ at the chosen O's site, or within 2.5 Å of it. At −1, r²SCAN searched for a form that traps two further electrons on metals, of which one lies within 4.2 Å of that site or of the ion. Where there is none, or the level (+1/−1) lies over the conduction edge, it's a shallow donor as far as this search shows, and any such trap is at most metastable. Its starts had the ion at or beside its site, so that form and level are for an ion that has had no time to diffuse away. Parting into a neutral vacancy and a distant ion is often lower, and is estimated apart, where both were calculated. That adds the vacancy's formation energy to that of the added ion that is its cell's lowest in r²SCAN, with no interaction or barrier. Charge 0 wasn't searched, since all three traps of one electron that we tested gave it to the band in a larger cell. A formation energy has the Fermi level at the same method's conduction edge, counts Cl from ½Cl₂ and O from ½O₂ at rest, and has Kumagai and Oba's correction for a charge's images. A level (q/q′) is the Fermi level at which those charges' lowest forms tie. Unless they say otherwise, levels are counted from the same method's conduction edge in the perfect cell, with its atoms at rest, so a positive one is in the band. The valence edge is that cell's highest filled level, and a level under it means that the holes would rather be in the band. Two charges' forms may lie at different places, and what is calculated from both then includes the energy of that move. The edges are from a 2×2×2 mesh through Γ. Electrons that spread over more than a quarter of the atoms are the band's, and give no value. Atoms' charges and spins, lengths and harmonic wavenumbers are r²SCAN's, the last with all but the defect's own atoms held. A free energy adds the ideal gases, those atoms' modes and an O₂'s spin states, less the chosen O's three modes for each O of the film that those atoms include or replace, and no other change in the film's vibrations or edges. To see whether the glass itself had relaxed, each of r²SCAN's forms was undone and relaxed, which can miss a gain. A form one hop away wasn't, and may include one. It's the end of a hop that was recorded, and others may end lower. In, Ga and Zn count as bonded to O, F or N within 2.65, 2.35 and 2.5 Å, and to Cl within 0.35 more. Two anions are bonded within 2.1 Å, or 2.3 with Cl. A metal's count of O leaves out an added O₂. Its bond to O is broken or made if it passes that length by 0.15 Å on both sides. Coordinates are in Å from the middle of the defect's anions, or from the O that has most of a lone hole, as are a form's distances to the chosen site and to other forms. The film's change leaves out any atom that is added or taken out, with its bonds.", "film's_making": "The film is modelled by 8 cubic, periodic and stoichiometric cells of 168 atoms, with no surface and no hydrogen of their own. A learned potential cooled each from a melt, at 10 K/ps from 1,900 to 700 K, at no pressure. r²SCAN relaxed the cells to zero pressure, though a cube keeps a shear stress of about 1 GPa, and aged them: it put a vacancy (neutral, and +2) or a proton at each O, or a hydride beside each metal atom, relaxed, undid that and relaxed again, and kept any form that was over 0.04 eV lower with no O–O or metal–metal bond. A wider search can still find lower ones. A sputtered or ALD film isn't made so, and its structure may differ.", "known_errors": "At 30 sites of ten such defects in three compositions, r²SCAN's search was repeated with up to twice the starts and other random shakes. Of their 55 forms, 51 kept their energy within 0.05 eV. The other four differed by 0.3 to 0.5 eV (20 to 35% of r²SCAN's mean gap), two each way, so a search can miss a lower form. The two that fell were among the five traps beside F or Cl, so the level (+1/−1) may well be too high, there by 0.15 eV. In cells four times as large, relaxed again in r²SCAN at the lower cutoff and with no new search, 55 formation energies moved by 0.13 eV, and 39 levels by 0.12 (root mean squares; both about 9% of that gap). Those of charged added O, of two holes and of two trapped electrons moved by up to 0.5. At the same structures, 16 r²SCAN levels differed in VASP by 0.04 eV, and 47 formation energies by 0.08 (root mean squares; 3 and 6% of that gap). At 15 sites this defect's formation energy at +1 was higher there, by 0.13 eV (9%) on average, for a reason that we haven't traced. From each method's conduction edge, 27 two-electron levels of added O, and of N, F or Cl in an O's place, lay on average 0.60 eV higher in r²SCAN than in the RPA with G₀W₀'s edge, and 0.42 higher in HSE06 (20 and 14% of G₀W₀'s gap). DD-PBE0's and HISS's differed from the RPA's by 2 and 4% of it (root mean squares).", "lab_check": "No energy or level of this defect in an amorphous film was compared with a measurement, so those and their trends with composition are unchecked. In crystals, the enthalpies of making ZnCl₂, GaCl₃ and InCl₃ from their metals' oxides and Cl₂, with O₂ given off, were compared with measured ones, at 298 K and with r²SCAN's harmonic modes. HSE06's were 0.06 eV off for each Cl (a root mean square; 25% of these small enthalpies), within our bar of 0.2 eV, r²SCAN's 28%, DD-PBE0's 24% and HISS's 9%. HSE06's changes between metals were off by 12% of the measured changes, within our bar of 50%. None has dispersion, which would lower these open crystals, so errors may cancel there. HSE06's gap of amorphous InGaZnO₄ is 21% under measured ones, and DD-PBE0's and HISS's are 8 to 9% over.", "cell": {"atoms": "In24 Ga24 Zn24 O96", "side_Å": 12.84, "film's_density_g/cm³": 5.84}, "site": "cell 5, site 102 (In2GaZn), an O that was chosen at random, apart from its cell's others", "that_O_in_the_perfect_film": {"its_metals_(and_how_many_O_each_has)": "Zn at 1.97 Å (4 O), Ga at 2.01 Å (6 O), In at 2.11 Å (5 O), In at 2.54 Å (5 O)", "Bader_charge_e": -1.3, "electron's_potential_energy_over_the_mean_at_O_eV": 0.4, "atoms_within_3.5_Å_of_it_xyz": "O 0.00 0.00 0.00; Zn 1.63 -0.09 -1.10; Ga -0.36 -0.62 1.87; In -0.48 2.04 0.20; In -2.49 -0.29 -0.46; O -0.90 1.18 2.23; O -2.01 -1.39 1.24; O 1.53 -0.45 2.49; O 1.06 -1.29 -2.49; O -2.46 1.74 -0.23; O -0.25 2.39 -1.92; O 3.08 -0.33 0.23; O 0.36 -2.62 1.69; Zn -0.65 -2.22 -2.17; Ga 2.70 0.76 1.68; O 2.17 2.32 0.93; O -2.14 -1.02 -2.46"}, "cell's_gap_eV": {"r²SCAN": 1.36, "HSE06": 2.48, "DD-PBE0": 3.43, "HISS": 3.39, "HSE06, relaxed": 2.52}, "calculated_static_permittivity_in_the_correction": 13.1, "charges": [{"charge": "+1", "starting_structures": "22", "it_is": "a chloride ion", "its_anions": [{"atom": "Cl", "its_metals_(and_how_many_O_each_has)": "Zn at 2.36 Å (3 O), Ga at 2.50 Å (5 O), In at 2.65 Å (5 O), In at 2.79 Å (4 O)", "Bader_charge_e": -0.68}], "from_the_chosen_site_Å": 0.29, "film's_change": {"furthest_move": "O by 0.66 Å", "move_over_0.5_Å": "1 O, 1 Zn and 1 In", "bonds_made": "1 In–O"}, "atoms_within_3.5_Å_xyz": "Cl 0.00 0.00 0.00; Zn 2.07 -0.12 -1.14; Ga -0.51 -0.64 2.36; In -0.96 2.40 0.57; In -2.75 -0.41 -0.19; O 1.11 -1.33 -2.28; O -2.10 -1.33 1.56; O -1.05 1.20 2.47; Zn -0.65 -2.21 -1.93; O -0.43 2.53 -1.59; O 1.40 -0.43 2.73; O -2.71 1.59 -0.01; O 3.08 -0.37 0.51; O 0.25 -2.62 1.99; O -2.25 -1.11 -2.18; Ga 2.65 0.73 1.93", "its_own_atoms'_wavenumbers_cm⁻¹": [296, 200, 170], "formation_energy_eV": {"r²SCAN": 1.3, "HSE06": 1.59, "DD-PBE0": 1.96, "HISS": 1.94, "HSE06, relaxed": 1.63}, "of_which_the_images'_correction_in_r²SCAN_eV": 0.1, "to_add_for_a_free_energy_eV": {"against": "1 bar of Cl₂ and 0.2 bar of O₂"}}, {"charge": "−1", "starting_structures": "49, of which 38 shared their charge with a band, or had no bond to hold it", "it_is": "a chloride ion, with two electrons trapped near it", "its_anions": [{"atom": "Cl", "its_metals_(and_how_many_O_each_has)": "Zn at 2.44 Å (2 O), Ga at 2.45 Å (5 O), In at 2.70 Å (4 O), In at 2.71 Å (5 O)", "Bader_charge_e": -0.68}], "trapped_electrons": {"of_the_highest_filled_level": "Zn with 2 O has 22% (and gains 0.53 e), Ga with 3 O has 18% (and gains 0.60 e)", "closest_of_those_metals": "Zn–Ga at 2.40 Å, against 2.98 in the perfect film"}, "from_the_chosen_site_Å": 0.27, "film's_change": {"furthest_move": "O by 2.46 Å", "move_over_0.5_Å": "4 O, 1 Ga, 2 Zn and 1 In", "bonds_broken": "1 In–O, 2 Ga–O and 2 Zn–O", "bonds_made": "4 In–O and 1 Ga–O"}, "atoms_within_3.5_Å_xyz": "Cl 0.00 0.00 0.00; Zn 2.03 0.18 -1.34; Ga -0.44 -0.58 2.34; In -2.68 -0.32 -0.16; In -0.95 2.48 0.52; O 1.12 -1.36 -2.27; O -2.05 -1.31 1.57; O -0.99 1.24 2.48; Zn -0.65 -2.17 -1.92; O -0.36 2.52 -1.61; O 1.49 -0.33 2.63; O 3.04 -0.32 0.32; O -2.75 1.66 0.16; O -2.24 -1.04 -2.16; O 0.31 -2.60 1.98; Ga 2.78 0.80 1.76; Ga 1.07 1.93 -2.66", "its_own_atoms'_wavenumbers_cm⁻¹": [292, 208, 164], "trapped_electrons'_Kohn–Sham_level_from_the_conduction_edge_eV": {"r²SCAN": -0.37, "HSE06": -0.97, "DD-PBE0": -1.82, "HISS": -1.5, "HSE06, relaxed": -1.03}, "formation_energy_eV": {"r²SCAN": 3.23, "HSE06": 3.21, "DD-PBE0": 2.81, "HISS": 3.0, "HSE06, relaxed": 3.16}, "of_which_the_images'_correction_in_r²SCAN_eV": 0.07, "to_add_for_a_free_energy_eV": {"against": "1 bar of Cl₂ and 0.2 bar of O₂"}}], "between_the_charges'_forms_in_r²SCAN_Å": {"+1 and −1": 0.1}, "levels_from_the_conduction_edge_eV": {"(+1/−1)": {"r²SCAN": 0.96, "HSE06": 0.81, "DD-PBE0": 0.42, "HISS": 0.53, "HSE06, relaxed": 0.76}}, "stablest_of_these_charges_at_the_conduction_edge,_before_any_hop": {"r²SCAN": "+1", "HSE06": "+1", "DD-PBE0": "+1", "HISS": "+1", "HSE06, relaxed": "+1"}, "those_methods_agree_on_it": true, "formation_energy_of_this_site's_bare_vacancy,_before_any_settling_elsewhere,_by_charge_eV": {"+2": {"r²SCAN": 3.61, "HSE06": 3.84, "DD-PBE0": 4.69, "HISS": 4.87, "HSE06, relaxed": 3.91}, "0": {"r²SCAN": 3.63, "HSE06": 3.4, "DD-PBE0": 3.46, "HISS": 3.84, "HSE06, relaxed": 3.39}}, "energy_of_filling_it_from_½Cl₂,_with_electrons_at_the_conduction_edge_eV": {"from charge 0 to +1": {"r²SCAN": -2.33, "HSE06": -1.8, "DD-PBE0": -1.5, "HISS": -1.9, "HSE06, relaxed": -1.76}, "from charge +2 to +1": {"r²SCAN": -2.31, "HSE06": -2.25, "DD-PBE0": -2.73, "HISS": -2.93, "HSE06, relaxed": -2.27}}, "if_it_parts_into_that_vacancy_and_a_distant_ion": {"added_ions_compared_in_this_cell": 2, "formation_energy_of_the_lowest_at_−1_eV": {"r²SCAN": -1.65, "HSE06": -1.5, "DD-PBE0": -1.95, "HISS": -2.02, "HSE06, relaxed": -1.53}, "its_sum_with_the_neutral_vacancy's_eV": {"r²SCAN": 1.98, "HSE06": 1.9, "DD-PBE0": 1.51, "HISS": 1.82, "HSE06, relaxed": 1.86}, "that_sum_over_the_searched_form_at_−1_eV": {"r²SCAN": -1.25, "HSE06": -1.31, "DD-PBE0": -1.3, "HISS": -1.18, "HSE06, relaxed": -1.3}, "level_(+1/−1)_with_that_sum,_from_the_conduction_edge_eV": {"r²SCAN": 0.34, "HSE06": 0.15, "DD-PBE0": -0.23, "HISS": -0.06, "HSE06, relaxed": 0.11}}, "notes": ["At charge −1, in r²SCAN, the highest filled level lies within 0.55 eV of the conduction edge, so in a larger cell the band may take its electrons.", "At charge −1, the film doesn't go back once the defect is undone, but in r²SCAN stays 0.57 eV over where it began.", "In r²SCAN, HSE06, DD-PBE0, HISS and relaxed HSE06 it's a shallow donor here, unless the ion can leave its site behind, and this form at −1 is at most metastable."], "note_on_the_runs": "A run of rough relaxations has up to four, with the time of all and the steps of the longest.", "run_times": ["rough r²SCAN relaxations of a search, in our DFT code, 30 runs (168 atoms): 52 to 1,658 s each on 4 vCPUs (AMD EPYC, Intel Xeon).", "relaxations with a learned potential, and not DFT (168 atoms): 6 s on one shared H100.", "r²SCAN relaxation and single point, in our DFT code, 3 runs (168 atoms): 263 to 536 s each on 8 vCPUs (AMD EPYC, Intel Xeon).", "single points in HSE06, DD-PBE0, HISS, with the search for lower states, in our DFT code, 2 runs (168 atoms): 40 to 42 s each on one H100.", "HSE06 relaxation and single point, in our DFT code, 2 runs (168 atoms): 23 to 25 s each on one H100.", "r²SCAN force constants by finite differences, in our DFT code, 3 runs (168 atoms): 234 to 582 s each on 8 vCPUs (AMD EPYC, Intel Xeon).", "the molecule Cl₂ in each method, with its modes, in our DFT code (2 atoms): 143 s on 8 vCPUs (AMD EPYC).", "the molecule O₂ in each method, in our DFT code (2 atoms): 231 s on 8 vCPUs (AMD EPYC).", "r²SCAN relaxation and single point, in our DFT code (168 atoms): 12 s on one H200.", "single points in HSE06, DD-PBE0, HISS, with the search for lower states, in our DFT code (168 atoms): 46 s on one H200.", "HSE06 relaxation and single point, in our DFT code (168 atoms): 19 s on one H200.", "single points in r²SCAN, HSE06, DD-PBE0, HISS, with the search for lower states, in our DFT code (168 atoms): 130 s on one H100.", "single points in HSE06, with the search for lower states, in our DFT code (168 atoms): 35 s on one H200."]}